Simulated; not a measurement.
{"formula": "Bi2GeO5", "space_group": "Cmc2_1", "property": "point defect", "of": {"defect": "O vacancy", "site": ["O", "8b", 0.2481, 0.0146, 0.7236]}, "method": {"name": "DD-RSH-CAM supercell at one k-point, with the atoms relaxed from where r²SCAN left them after a search in PBEsol, and corrected for its size, with r²SCAN's changes of energy in a larger supercell of 144 atoms", "program": "VASP 6.6.1, with our DFT code for the band gap and the permittivities, and pydefect 0.10.1 for the correction", "known_error": "Seven anion vacancies' levels were 0.2 eV from measured ones on average; those tests had no larger supercell and no relaxation in the hybrid."}, "notes": ["An element's sites are numbered in the order in which the structure lists them.", "In our tests on nine oxides of Zn, Cd or main-group metals, DD-RSH-CAM's gap was always wider than the measured one, by 0.7 eV on average. So this gap may be too wide, and levels may lie nearer one edge or both than is given.", "The remaining notes are on the crystal's structure and ground state.", "With spin–orbit coupling a gap in r²SCAN is usually too narrow, so it needn't be nearer the real one than the gap without."], "caution": "Some of these results are doubtful; see the notes after them.", "structure": {"cell": {"a": 15.722, "b": 5.519, "c": 5.401}, "sites": [["Bi", "8b", 0.1684, 0.2193, 0], ["Ge", "4a", 0, 0.3138, 0.4578], ["O", "4a", 0, 0.4163, 0.7719], ["O", "8b", 0.0959, 0.1682, 0.4065], ["O", "8b", 0.2481, 0.0146, 0.7236]], "relaxed_in": "r²SCAN", "starting_structure": "a calculated one from the Materials Project"}, "values": {"host_band_gap_eV": 4.88, "stable_charges": [2, 0], "further_charges_may_be_stable": true, "transition_levels": [{"charges": "+2/0", "above_valence_band_eV": 3.12, "below_conduction_band_eV": 1.76}]}, "ground_state": {"method": "r²SCAN", "program": "our DFT code", "energy_above_hull_meV_per_atom": 9, "magnetic_order": "none"}, "notes_on_the_results": {"notes": ["Charges from +2 to 0 were calculated, in a supercell of 64 atoms whose images lie 9.9 Å apart. There, at one mean-value k-point, away from Γ, VASP relaxed 20 defect structures with PBEsol, and then, with r²SCAN, the best at each charge that the defect held. A relaxation stops, often at its first step in the second functional, once it is predicted to gain under 4 meV more in the first or 8 meV in the second, and that gain is counted. One that runs out of steps may have up to 50 meV left. The size correction (after Kumagai and Oba) uses a static permittivity of 21 to 41 by axis. Each of three sites of O had its own search through the charges. The numbers here are for the site O3, on which the defect costs least in r²SCAN, to within 0.1 eV, in mid-gap.", "VASP then relaxed the perfect cell and three of the defect's structures in DD-RSH-CAM, on the same lattice. The perfect cell's atoms moved by up to 0.16 Å, which gained 0.89 eV, and the defect's structures were given the same moves beforehand. The valence-band top is the perfect cell's highest level, moved by r²SCAN's step from its k-point to the true top. The gap of 4.88 eV is DD-RSH-CAM's by our DFT code on r²SCAN's structure, plus the 0.22 eV by which relaxing widened it at the cell's k-point. These values leave out spin–orbit coupling, which narrows the ground state's gap by 0.27 eV. DD-RSH-CAM's share of exact exchange falls from 100% at short range to 21% at long range, which is the inverse of the crystal's electronic permittivity, and is half way between at 0.4 Å.", "With r²SCAN, VASP also relaxed the states that are stable or nearly so in a larger supercell, of 144 atoms whose images lie 12.6 Å apart, and corrected them likewise. That changed their energies by +0.02 eV at +2, +0.10 eV at +1 and +0.13 eV at 0. DD-RSH-CAM wasn't run in that cell, and its energies at those charges are given the same changes.", "As the Fermi level rises through the gap, the defect's charge seems to go from +2 to 0. (+2/0) lies 3.12 eV above the valence-band top and 1.76 eV below the conduction-band bottom. It takes more than one electron at once (negative U), and there the charge +1 lies 0.21 eV higher. No negative state was found to be stable in the gap.", "Counting from the valence-band top, the study from r²SCAN's energies, in HSE06's gap of 3.8 eV, has (+2/0) at 2.61 eV. That puts (+2/0) 1.15 eV below HSE06's conduction-band bottom.", "At a charge of +2, its 3 nearest Bi (at first 2.11 to 2.28 Å away) move by 0.1 to 0.4 Å outwards. At a charge of 0, its 3 nearest Bi (at first 2.11 to 2.28 Å away) move by up to 0.1 Å outwards and 0.3 Å inwards.", "The defect's own relaxation in DD-RSH-CAM gained 0.18 eV at +2, 0.06 eV at +1 and 0.04 eV at 0.", "The following capture's numbers are only for information, and aren't settled, since one of its two states isn't counted as stable. At a charge of 0 the defect can capture a hole from the valence-band top, which frees 2.91 eV. The atoms then move, by 5.4 amu^½ Å in mass-weighted distance, and give 1.00 eV to phonons, so the emission peaks at 1.91 eV. Of that relaxation, 0.35 eV is the correction for the cell's size, mostly for the ions' polarisation beyond it. The motion and its forces are only those within the cell. By the forces that set off that motion, the phonons' mean energy is 39 meV, and so the Huang–Rhys factor is 25. That makes the band 0.47 eV wide at half its height in the cold, and 0.58 eV at 300 K. The two states' parabolas cross 0.91 eV up, which is the classical barrier to capture without light. Any error in DD-RSH-CAM's gap passes into these energies. This capture is at the level (+1/0), 2.91 eV above the valence-band top and 1.97 eV below the conduction-band bottom. That isn't among the levels above, since the state at a charge of +1 misses being stable by 0.21 eV where it comes nearest. In that state, with one unpaired electron and 62% of the atoms' spin on one Bi, its 3 nearest Bi (at first 2.11 to 2.28 Å away) move by up to 0.2 Å outwards and 0.1 Å inwards.", "No run was made at a negative charge, since the search stops where PBEsol shows no level of the defect's own for more electrons, so such a state isn't ruled out.", "The levels on the other sites are only for information, and are from r²SCAN's energies in the first supercell, counted from HSE06's valence-band top. On O1 it costs 1.33 eV more in mid-gap, and has (+2/0) at 1.71 eV. On O2 it costs 0.59 eV more in mid-gap, and has (+2/0) at 1.27 eV. Another site is within 0.1 eV of the cheapest somewhere in the gap, and its donor level may differ from the reported site's by over 0.25 eV, so the real crystal may have both sites' levels.", "The study in r²SCAN has these doubts, which the hybrid hasn't tested. A separate search, for the crystal's neutral vacancies, which our DFT code relaxed from a learned potential's guesses, found this defect lower without the larger supercell, with a formation energy at the valence-band top of 0.95 eV at a charge of 0, though perhaps on another site. So a stable charge or a level may be missing or wrong here.", "The remaining notes are on the crystal's structure and ground state.", "Learned potentials relaxed some other structures of this formula and put them higher, and DFT didn't calculate them, so one may still be lower.", "Without spin–orbit coupling, a wide gap in r²SCAN of an oxide of Bi is typically within about 10% of the measured edge of absorption."]}, "run_times": {"this_property": ["Our DFT code, r²SCAN DFPT permittivity and Born charges with their ground state (16 atoms, 36 k-points, further k-points of its own for the field's response): 16 s on 16 vCPUs (AMD EPYC).", "Our DFT code, RPA@r²SCAN dielectric matrix at one q-point with its ground state (16 atoms, 4 k-points, 978 empty bands, 150 eV screening cutoff): 23 s on 16 vCPUs (AMD EPYC).", "Our DFT code, DD-RSH-CAM single point (16 atoms, 24 k-points): 42 s on 16 vCPUs (AMD EPYC).", "Our DFT code, DD-RSH-CAM's screened stand-in single point with band energies (16 atoms, 24 k-points, bands at 2 k-points): 55 s on 16 vCPUs (AMD EPYC).", "Our DFT code, r²SCAN single point (16 atoms, 36 k-points): 23 s on 4 vCPUs (Intel Xeon).", "Our DFT code, HSE06 single point with band energies (16 atoms, 24 k-points, bands at 2 k-points): 41 s on 16 vCPUs (AMD EPYC).", "Our DFT code, r²SCAN single point with band energies (16 atoms, 100 k-points, bands at 4 k-points): 21 s on 4 vCPUs (AMD EPYC).", "Our DFT code, r²SCAN DFPT Γ-point phonons, permittivity and Born charges with their ground state (16 atoms, 36 k-points, further k-points of its own for the field's response): 37 s on 16 vCPUs (AMD EPYC).", "Our DFT code, r²SCAN DFPT Γ-point phonons with their ground state (16 atoms, 200 k-points): 93 s on 16 vCPUs (AMD EPYC).", "pydefect, finite-size charge corrections, 24 runs: 2 to 3 s each on 4 vCPUs (AMD EPYC), summing to 54 s.", "Its runs, timed or not, include those on the perfect crystal, and the semilocal search for the defect's structures."]}}